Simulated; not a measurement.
{"formula": "Hf2ZrC2", "space_group": "R-3m", "property": "phonon-limited electrical resistivity", "method": {"name": "An attempt at harmonic phonons and their coupling to the electrons by linear response in r²SCAN, without spin–orbit coupling, and then at the Boltzmann equation, whose result our own script scales to the converged plasma energy", "program": "dft", "known_error": "In our tests, several metals that have been made had an imaginary phonon in PBEsol, and of the 48 that didn't, three had one in r²SCAN."}, "notes": ["The DFT code relaxed the crystal again in r²SCAN, where its volume is the same. Linear response gave its harmonic phonons and their coupling to the electrons, on a mesh that stands for a supercell 21 Å wide. The electrons' smearing of 0.4 eV, with which the phonons were calculated, can hide a weak charge-density wave. For the sums over the Fermi surface, the phonons and their coupling were interpolated onto a much denser mesh."], "caution": "Some of these results are doubtful; see the notes after them.", "values": {"resistivity_300K_microohm_cm": null}, "structure": {"cell": {"a": 3.309, "c": 24.063}, "sites": [["Hf", "6c", 0, 0, 0.2257], ["Zr", "3a", 0, 0, 0], ["C", "6c", 0, 0, 0.3926]], "relaxed_in": "r²SCAN", "starting_structure": "a calculated one from the Alexandria database"}, "ground_state": {"method": "r²SCAN", "program": "dft", "energy_above_hull_meV_per_atom": 42, "magnetic_order": "none"}, "notes_on_the_results": {"notes": ["No value is given. Its phonons are real at the calculated wavevectors but come out imaginary between them, as they do in a crystal that is nearly unstable, or on a mesh that is too coarse. There were 5 runs, in which the phonons' mesh, the k-points and the Fermi surface's mesh stood for supercells of the following widths. At 11, 33 and 89 Å, some phonons came out imaginary between the calculated wavevectors, and λ was 0.32. At 12, 37 and 100 Å, some phonons came out imaginary between the calculated wavevectors, and λ was 0.33. At 16, 31 and 94 Å, some phonons came out imaginary between the calculated wavevectors, and λ was 0.36. At 17, 35 and 104 Å, the same happened. At 21, 41 and 124 Å, some phonons came out imaginary between the calculated wavevectors, and λ was 0.37. No larger mesh was tried, by our limits on a calculation's memory and time.", "The run's numbers follow all the same. They may be far off.", "By the Boltzmann equation, phonons give a perfect crystal 26.5 μΩ cm at 300 K, as the inverse of its mean conductivity. It is 23.6 in the plane of a and b, and 35.2 along c.", "Carriers, in r²SCAN: a plasma energy of 3.58 eV, 0.48 states per eV per atom at the Fermi level, and a root mean square speed of 0.39 × 10⁶ m/s. The plasma energy is a root mean square over directions. It is 3.81 in the plane of a and b, and 3.07 along c.", "Scattering: λ = 0.37, and λ_tr = 0.33 with each collision counted by how much it turns the current. Half of λ_tr comes from phonons under 17.6 meV. The lifetime, by Drude's formula, is 14.4 fs.", "In μΩ cm, the resistivity is 1207 λ_tr over the square of the plasma energy in eV, times 0.86 for how fully 300 K excites the phonons, and times 0.98 for the rest: the current favours the states that scatter least, and the bands change within kT of the Fermi level. With only the temperature and the phonons' excitation changed, as in Ziman's formula, it rises by 0.413% per K at 300 K, and falls to 3.63 μΩ cm at 77 K, where that formula errs high. Half of the resistivity at 77 K comes from phonons under 15.3 meV.", "The mean free path, weighted by the current, is 7.59 nm. A square wire 8 nm wide along the best of three directions at right angles would have 40.6 μΩ cm, if its walls scatter every electron diffusely. Wires in other directions may differ: in our two tests on cubic metals, they gave up to 7% more in NiAl, and about twice as much in ReO₃.", "By Drude's formula, the resistivity is scaled from the plasma energy on the Fermi surface's mesh to the converged one. The mean free path isn't scaled, and its change with the mesh isn't given. With an eighth of the points on the mesh for the Fermi surface, the resistivity comes out within 1%, and the wire's differs by under 1%. The full mesh's density of states is within 3% of the converged one. These numbers are from the run at 21, 41 and 124 Å. At q = (0, 0, 1.5) and q = (0.5, 0, 0.5) in the reciprocal axes of the cell that is given, where a distortion would double the primitive cell, the phonons are merely interpolated, so an instability there could be missed. The usual correction of the interpolated phonons, from a finer mesh of k-points, couldn't be had, so they are interpolated plainly, which can put λ a fifth or more off."]}, "run_times": {"this_property": ["r²SCAN single point, 2 runs (5 atoms): 4 s (121 k-points) and 7 s (1,250 k-points) on 4 vCPUs.", "r²SCAN relaxation (5 atoms, 578 k-points, 4 steps): 8 s on 4 vCPUs (AMD EPYC).", "r²SCAN DFPT electron–phonon coupling with its ground state, Boltzmann resistivity and Eliashberg equations (5 atoms, 432 k-points, 16-point q-mesh, 8,192-point fine k- and q-mesh): 19 min on 16 vCPUs (Intel Xeon).", "r²SCAN DFPT electron–phonon coupling with its ground state, Boltzmann resistivity and Eliashberg equations, 4 runs (5 atoms): from 28 min (675 k-points, 25-point q-mesh, 12,800-point fine k- and q-mesh) to 76 min (800 k-points, 100-point q-mesh, 21,600-point fine k- and q-mesh) on 60 vCPUs (Intel Xeon), summing to 3.1 h.", "Together these used 192 vCPU-hours."]}}